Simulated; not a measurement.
{"formula": "Cu3Ga3SiSe8", "space_group": "P-4", "property": "electronic permittivity and Born charges", "method": {"name": "HSE06 perturbation theory, with the ions held, on the structure from r²SCAN", "program": "dft", "known_error": "In our tests of HSE06 on 19 crystals without moments, the electronic permittivity was typically 2% from the measured one, and at worst 35% too low."}, "notes": ["The indices and the reflectance, at normal incidence, hold well below the gap and above the vibrations, and the polarisability is by Clausius and Mossotti's relation. A single permittivity is a mean over directions, and the single index and the reflectance follow from the mean electronic permittivity. The principal indices are listed lowest first, and the birefringence is their spread.", "Tensors have x along a and y in the plane of a and b, and a Born tensor is that of the atom at its site's listed position, with a row for each direction of the field. An element's sites are numbered in the structure's order.", "The structure's stability wasn't tested in HSE06.", "The remaining notes are on the crystal's structure and ground state.", "r²SCAN puts Cu's and Ag's filled d levels too high, so such a compound's gap is typically 0.6 to 1.1 eV too narrow, and can close."], "caution": "Some of these results are doubtful; see the notes after them.", "values": {"electronic_permittivity": 7.28, "refractive_index": 2.7, "principal_refractive_indices": [2.693, 2.693, 2.707], "birefringence": 0.014, "reflectance_below_the_gap": 0.211, "electronic_polarisability_Å3_per_formula_unit": 54.4, "electronic_permittivity_tensor": [[7.25, 0, 0], [0, 7.25, 0], [0, 0, 7.33]], "born_charges_e": [{"site": "Cu1", "mean": 0.87, "tensor": [[0.91, 0.06, 0], [-0.06, 0.91, 0], [0, 0, 0.81]]}, {"site": "Cu2", "mean": 0.85, "tensor": [[0.78, 0.01, 0], [0.06, 0.98, 0], [0, 0, 0.78]]}, {"site": "Ga1", "mean": 2.66, "tensor": [[2.62, 0.27, 0], [-0.27, 2.62, 0], [0, 0, 2.74]]}, {"site": "Ga2", "mean": 2.71, "tensor": [[2.37, -0.6, 0], [0.35, 2.94, 0], [0, 0, 2.83]]}, {"site": "Si", "mean": 2.7, "tensor": [[2.45, 0.55, 0], [-0.55, 2.45, 0], [0, 0, 3.18]]}, {"site": "Se1", "mean": -1.61, "tensor": [[-1.84, 0.07, 0.74], [0.05, -1.24, 0.1], [0.77, 0.34, -1.75]]}, {"site": "Se2", "mean": -1.73, "tensor": [[-1.55, 0.02, 0], [-0.03, -1.9, -0.55], [-0.03, -0.49, -1.74]]}]}, "structure": {"cell": {"a": 5.612, "c": 10.688}, "sites": [["Cu", "1a", 0, 0, 0], ["Cu", "2g", 0, 0.5, 0.2611], ["Ga", "1c", 0.5, 0.5, 0], ["Ga", "2g", 0, 0.5, 0.7418], ["Si", "1b", 0, 0, 0.5], ["Se", "4h", 0.2479, 0.2488, 0.3895], ["Se", "4h", 0.247, 0.7483, 0.1297]], "relaxed_in": "r²SCAN", "starting_structure": "a calculated one from the Materials Project"}, "ground_state": {"method": "r²SCAN", "program": "dft", "energy_above_hull_meV_per_atom": 6, "magnetic_order": "none"}, "notes_on_the_results": {"notes": ["Those differ slightly, which adds to the error of any difference between the runs, and can by itself fail a check.", "The field's k-mesh was a little too coarse. So HSE06's response is corrected by two thirds of the change that r²SCAN shows from that mesh to a converged one, since HSE06's electronic permittivity changed by about that share in our tests. Uncorrected, the mean electronic permittivity is 7.05.", "Where the gap without exact exchange is narrow or closed, as it is here, HSE06's electronic permittivity can be far off."]}, "run_times": {"this_property": ["HSE06 single point (15 atoms, 36 k-points): 45 s on 16 vCPUs (Intel Xeon).", "HSE06 DFPT permittivity and Born charges with their ground state (15 atoms, 36 k-points): 21 min on 32 vCPUs (Intel Xeon).", "r²SCAN DFPT permittivity and Born charges with their ground state (15 atoms, 36 k-points): 3.5 min on 16 vCPUs (Intel Xeon).", "r²SCAN DFPT permittivity and Born charges with their ground state (15 atoms, 64 k-points, 216-point k-mesh for the density and further k-points of its own for the field's response): 4.2 min on 16 vCPUs (Intel Xeon).", "Together these used 14 vCPU-hours."]}}